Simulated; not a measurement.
{"formula": "Ba2TiOF6", "space_group": "Cc", "property": "point defect", "of": {"defect": "Co on Ti's site"}, "method": {"name": "r²SCAN supercell at one k-point, searched from several starting structures in PBEsol, corrected for its size, and set against HSE06's band edges", "program": "VASP 6.6.1, with our DFT code for the band edges and the permittivity, and pydefect 0.10.1 for the correction", "known_error": "Twenty-nine levels of Ti to Cu, nearly all in tetrahedral semiconductors, were 0.2 eV from measured ones on average, but both in gaps of over 3.5 eV were 0.8 too high; formation energies were 0.5 eV off for Schottky and Frenkel pairs, nearly all in halides, and a like calculation of neutral oxygen vacancies was 0.8 eV off."}, "notes": ["Charges from +3 to −3 were calculated, in a supercell of 80 atoms whose images lie 11.4 Å apart. There, at one mean-value k-point, away from Γ, VASP relaxed 39 defect structures with PBEsol, and then, with r²SCAN, the best at each charge that the defect held. A relaxation stops, often at its first step in the second functional, once it is predicted to gain under 4 meV more in the first or 8 meV in the second, and that gain is counted. One that runs out of steps may have up to 50 meV left. The size correction (after Kumagai and Oba) uses a static permittivity of 10.6 to 13.0 by axis.", "Only the nearest neighbours are listed, so longer bonds may be left out.", "The remaining notes are on the crystal's structure and ground state.", "In a wide-gap oxide of Ti, V, Nb, Ta, Mo or W, the gap in r²SCAN is typically 0 to 15% below the measured edge of absorption, by our tests."], "caution": "Some of these results are doubtful; see the notes after them.", "values": {"stable_charges": null, "transition_levels": null, "formation_energy_with_fermi_level_at_valence_band_top_eV": null, "formation_energy_with_fermi_level_in_mid_gap_eV": null}, "structure": {"cell": {"a": 11.411, "b": 9.306, "c": 7.224, "beta": 126.73}, "sites": [["Ba", "4a", 0, 0.1203, 0], ["Ba", "4a", 0.2027, 0.3265, 0.655], ["Ti", "4a", 0.3767, 0.0063, 0.569], ["O", "4a", 0.3723, 0.0632, 0.7934], ["F", "4a", 0.0018, 0.1456, 0.3719], ["F", "4a", 0.0584, 0.4053, 0.1771], ["F", "4a", 0.1872, 0.0863, 0.8903], ["F", "4a", 0.2814, 0.1823, 0.3906], ["F", "4a", 0.3165, 0.4585, 0.0477], ["F", "4a", 0.4769, 0.1687, 0.209]], "relaxed_in": "r²SCAN", "starting_structure": "a measured one from the Crystallography Open Database"}, "ground_state": {"method": "r²SCAN", "program": "our DFT code", "energy_above_hull_meV_per_atom": 7, "magnetic_order": "none"}, "notes_on_the_results": {"notes": ["The band edges are HSE06's, by our DFT code, 5.9 eV apart. Aligned by the mean electrostatic potential, HSE06's valence-band top lies 0.86 eV below r²SCAN's, and its conduction-band bottom 0.58 eV above r²SCAN's, whose gap is 4.42 eV with the supercell's settings. Unless it is said below, a deep level stays put while those edges move, so its depth changes by that edge's shift.", "The defect's levels aren't settled, since at a charge of +3, +2 and −3 a run didn't finish or didn't settle.", "The study goes on without counting those runs of the defect, so none of the numbers below is settled. That leaves no calculated state at a charge of +3 and −3, though one there may be stable. It may lie far lower, so any formation energy below may be far too high, and any charge beyond those that were calculated is a guess. As the Fermi level rises through the gap, the defect's charge goes from +2 to +1, then 0, then −1, then −2. (+2/+1) lies 0.74 eV above the valence-band top and 5.12 eV below the conduction-band bottom. (+1/0) lies 1.78 eV above the valence-band top and 4.08 eV below the conduction-band bottom. (0/−1) lies 2.77 eV above the valence-band top and 3.10 eV below the conduction-band bottom. (−1/−2) lies 4.18 eV above the valence-band top and 1.68 eV below the conduction-band bottom.", "At a charge of −1, with four unpaired electrons and 79% of the atoms' spin on one Co, it has 2 O at 1.75 to 1.97 Å and 4 F at 2.00 to 2.06 Å, where Ti had 2 O at 1.73 to 2.07 Å and 4 F at 1.90 to 1.96 Å. At a charge of −2, with three unpaired electrons and 91% of the atoms' spin on one Co, it has 2 O at 1.95 to 1.98 Å and 4 F at 2.04 to 2.10 Å, where Ti had 2 O at 1.73 to 2.07 Å and 4 F at 1.90 to 1.96 Å. At a charge of 0, with three unpaired electrons and 76% of the atoms' spin on one Co, it has 2 O at 1.65 to 1.81 Å and 4 F at 1.95 to 2.01 Å, where Ti had 2 O at 1.73 to 2.07 Å and 4 F at 1.90 to 1.96 Å. At a charge of +1, with two unpaired electrons and 82% of the atoms' spin on one Co and one O, it has 2 O at 1.68 to 1.76 Å and 4 F at 1.82 to 1.86 Å, where Ti had 2 O at 1.73 to 2.07 Å and 4 F at 1.90 to 1.96 Å. At a charge of +2, with one unpaired electron and 89% of the atoms' spin on one Co and two O, it has 2 O at 1.67 to 1.79 Å and 4 F at 1.80 to 1.85 Å, where Ti had 2 O at 1.73 to 2.07 Å and 4 F at 1.90 to 1.96 Å.", "Formation energy, not settled: 1.28 eV with the Fermi level in mid-gap (−1.08 eV at the valence-band top and −3.33 eV at the conduction-band bottom), under the conditions of growth that favour the defect most, with chemical potentials, counted from the elements at 0 K, of −1.72 eV for Co and −8.24 eV for Ti, in equilibrium with O₂ gas at 1000 K and 1 bar, solid BaF₂ from the Materials Project, solid BaTiOF₄ from the Materials Project, solid Co₃O₄ from the Materials Project and solid BaTiF₆ from the Materials Project. Where the energy is below zero, the defect would form until it had moved the Fermi level. These energies put the crystal 7 meV per atom above its competing phases of other formulas, which is within the functional's error, so it is taken as level with them, which narrows the chemical potentials' range or fixes them.", "At a charge of 0 the defect can capture an electron from the conduction-band bottom, which frees 3.10 eV. Its luminescence isn't settled, since its levels aren't, so these numbers are only for information. The atoms then move, by 2.5 amu^½ Å in mass-weighted distance, and give 1.55 eV to phonons, so the emission peaks at 1.55 eV. Of that relaxation, 0.52 eV is the correction for the cell's size, mostly for the ions' polarisation beyond it. The motion and its forces are only those within the cell. By the forces that set off that motion, the phonons' mean energy is 78 meV, and so the Huang–Rhys factor is 20. That makes the band 0.82 eV wide at half its height in the cold, and 0.86 eV at 300 K. The two states' parabolas cross 0.39 eV up, which is the classical barrier to capture without light. Any error in HSE06's gap passes into these energies.", "At a charge of +3, +2, 0, −2 and −3 at least one starting structure didn't settle, or rearranged the whole cell, and is left out. Where Co has a partly filled d or f shell, its levels are less sure, since r²SCAN misplaces such a shell."]}, "run_times": {"this_property": ["Our DFT code, r²SCAN single point (20 atoms, 32 k-points): 17 s on 4 vCPUs (AMD EPYC).", "Our DFT code, HSE06 single point with band energies (20 atoms, 18 k-points, bands at 2 k-points): 73 s on 16 vCPUs (AMD EPYC).", "Our DFT code, r²SCAN single point with band energies (20 atoms, 60 k-points, bands at 4 k-points): 47 s on 4 vCPUs (AMD EPYC).", "Our DFT code, r²SCAN DFPT Γ-point phonons, permittivity and Born charges with their ground state (20 atoms, 32 k-points, further k-points of its own for the field's response): 53 s on 16 vCPUs (AMD EPYC).", "pydefect, finite-size charge corrections, 37 runs: 2 to 4 s each on 4 vCPUs (AMD EPYC), summing to 95 s.", "Its runs, timed or not, include those on the perfect crystal, and any on an element, but not those behind its hull of competing phases."]}}